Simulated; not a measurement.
{"formula": "NaFeO2", "space_group": "Pna2_1", "property": "relaxed structure and ground state", "method": {"name": "r²SCAN+D3", "program": "dft", "in_general": "The crystal is relaxed with density functional theory in a plane-wave PAW code, using r²SCAN+D3, with spin. That is r²SCAN, a meta-GGA functional, with the D3(BJ) correction for dispersion forces. DFT starts from a learned potential's guess (PET-MAD or PET-OMat) where that lies near the starting structure, and from the starting structure too where the guess goes far. A few collinear magnetic orders are tried wherever a moment survives, and the relaxation keeps the starting symmetry unless such an order lowers it. All this is at 0 K, for perfectly ordered crystals, without zero-point energy, spin–orbit coupling or a Hubbard U. D3 adds an attraction between pairs of atoms, whose strength goes by their elements and their numbers of neighbours. It is used with Becke–Johnson damping and without its three-body term. D4 has one, but its pair terms differ too, since they depend on charges and have other fitted numbers. In the binding between layers, chains or molecules, that difference outweighed the triples in about half of 38 crystals that we compared. For some elements the pairs' strength can change abruptly with the number of neighbours, which put steps of up to 75 meV per atom in the energies of their measured crystals as we scaled the cells. Such steps turned up with Cr, Mn, Fe, Co, Ni, Ge, Mo, Tc, Ru, Pd, In, Sn, W, Re, Tl and Pb, though seldom with some of them."}, "notes": ["The dispersion term of r²SCAN+D3 can change abruptly with an atom's number of neighbours. As we scaled measured crystals' cells, this put steps of up to 43 meV per atom in the energies of some with Fe. We didn't check this crystal or its elements' references for such a step. One could make its cell and energy wrong."], "structure": {"cell": {"a": 5.641, "b": 7.053, "c": 5.342}, "sites": [["Na", "4a", 0.0761, 0.1224, 0], ["Fe", "4a", 0.0692, 0.6269, 0.0134], ["O", "4a", 0.0447, 0.5889, 0.3561], ["O", "4a", 0.1128, 0.1613, 0.4312]], "relaxed_in": "r²SCAN+D3", "starting_structure": "a measured one from the Crystallography Open Database", "before_relaxation": {"space_group": "Pna2_1", "cell": {"a": 5.672, "b": 7.136, "c": 5.377}, "sites": [["Na", "4a", 0.084, 0.151, 0], ["Fe", "4a", 0.062, 0.63, 0.011], ["O", "4a", 0.043, 0.584, 0.35], ["O", "4a", 0.12, 0.153, 0.438]]}}, "values": {"volume_Å3_per_atom": 13.28, "density_g_per_cm3": 3.46, "formation_energy_eV_per_atom": -1.812, "band_gap_eV": 2.64, "least_direct_gap_eV": 2.67, "magnetic_order": "antiferromagnetic", "net_spin_moment_μB_per_formula_unit": 0.0, "largest_atomic_spin_moment_μB": 3.52}, "measured": ["Measured at an unlisted temperature: a = 5.672 Å, b = 7.136 Å and c = 5.377 Å (Bertaut et al., Journal de physique, 1964; COD 1008191). The relaxed volume is 2.3% smaller. In the measured cell, the relaxed fractional coordinates put every atom within 0.21 Å of its measured place."], "notes_on_the_results": {"notes": ["Relaxed NaFeO₂: space group Pna2_1, 16 atoms in the primitive cell, 13.28 Å³ per atom, 3.46 g/cm³", "Neighbours: Na has 5 O (4 at 2.28 to 2.33 and 1 at 3.06 Å) [2 more O at 3.58 to 3.59 Å]. Fe has 4 O (1 at 1.85, 2 at 1.86 and 1 at 1.87 Å) [FeO₄ tetrahedron]. O1 has 2 Fe at 1.85 and 1.86 Å (126° apart) and 2 Na at 2.28 and 2.29 Å. O2 has 2 Fe at 1.86 and 1.87 Å (125° apart) and 3 Na (1 at 2.30, 1 at 2.33 and 1 at 3.06 Å). The shortest Na–Fe distance is 3.25 Å, Na–Na 3.29 Å and Fe–Fe 3.31 Å.", "DFT ends in this structure both from the starting structure and from a learned potential's guess.", "Formation energy: −1.812 eV per atom, from bcc Na (space group Im-3m), ferromagnetic bcc Fe (space group Im-3m) and O₂ molecules.", "Magnetism: antiferromagnetic, with no net moment. Spins are opposed in all of the Fe–Fe pairs at 3.31 Å. The spins form alternating (010) layers, 1.8 Å apart. The moments within atomic spheres, whose radii are about 0.4 of each atom's shortest bond and so grow with it, are Fe ±3.52 μB.", "This is the lowest state found from 14 collinear starts. On the structure relaxed from parallel spins, rougher runs with fewer k-points give the states these energies in meV per Fe, by the share of Fe–Fe pairs that are opposed: this order (all at 3.30 Å, all at 3.34 Å and all at 6.11 Å), −382; all at 3.30 Å, half at 3.34 Å and half at 6.11 Å, −292; half at 3.30 Å, all at 3.34 Å and none at 6.11 Å, −292; half at 3.30 Å, all at 3.34 Å and all at 6.11 Å, −292; parallel, 0. With each relaxed and with the full k-points, this state lies 415 meV per Fe below parallel spins. The list leaves out further states, from −200 up.", "Band gap (r²SCAN+D3): 2.64 eV, indirect, from the zone-boundary point k = (0, 0.5, 0.5) to the zone-boundary point k = (0.5, 0.5, 0.5). The least direct gap is 2.67 eV, at the zone-boundary point k = (0.5, 0.5, 0.5). Here k is in the reciprocal axes of the conventional cell."]}, "run_times": {"this_calculation": ["r²SCAN+D3 single point, 15 runs: from 5 s (16 atoms, 36 k-points, light settings) to 15 s (16 atoms, 48 k-points, spin-polarised) on 4 vCPUs (AMD EPYC), summing to 2.8 min.", "r²SCAN+D3 single point, 5 runs (spin-polarised): from 6 s (32 atoms, 18 k-points, light settings) to 22 s (16 atoms, 200 k-points) on 16 vCPUs (AMD EPYC), summing to 55 s.", "r²SCAN+D3 relaxation, 3 runs (16 atoms, spin-polarised): from 8 s (36 k-points, 5 steps) to 78 s (48 k-points, 6 steps) on 16 vCPUs, summing to 1.7 min.", "r²SCAN+D3 single point with band energies, 2 runs (16 atoms, 200 k-points, spin-polarised): 15 s (bands at 37 k-points) and 31 s (bands at 100 k-points) on 16 vCPUs.", "s-dftd3, D3 dispersion energies at several volumes (16 atoms): 1 s on 4 vCPUs (AMD EPYC).", "Together these used 65 vCPU-minutes."]}}